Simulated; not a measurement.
{"formula": "InCrSbF6", "space_group": "P1", "property": "electric field gradients and quadrupole couplings", "method": {"name": "r²SCAN+U+rVV10 (U = 1 eV on Cr)", "program": "dft", "known_error": "In our tests on 74 crystals, none a known magnet or with a U, 83 quadrupole couplings lay typically 10% from the measured ones, but small ones can be far off, and in four salts with nearly degenerate d orbitals Fe's Mössbauer splittings were mostly 1.6 to 3 times too large."}, "notes": ["The gradients are for atoms at rest. Vzz is the tensor's principal value of largest size. A coupling is the size of eQVzz/h, for the isotope's tabulated quadrupole moment Q (Stone, IAEA, INDC(NDS)-0833, 2021). A site's number counts its element's sites in the structure's order.", "Spin–orbit coupling is left out, which can move the gradients at and beside In and Sb. In our tests it moved some heavy elements' by next to nothing, and Bi's in Bi₂Se₃ by over half.", "The gradients are those of the magnetic state, whose order, uneven filling of the orbitals or slight distortion can give a site a gradient or an asymmetry that the structure's symmetry forbids. Where it makes a site's atoms differ, the largest is given. An NQR line leaves out the hyperfine field of that order, which would split it.", "The remaining notes are on the crystal's structure and ground state.", "In our tests on five chlorides and bromides, the gap in r²SCAN with a U was up to 1.5 eV too narrow. We have tested no fluoride, whose gap may be several eV too narrow.", "r²SCAN+U+rVV10 can choose the wrong magnetic order, or give one to a crystal that really has none."], "caution": "Some of these results are doubtful; see the notes after them.", "structure": {"cell": {"a": 4.595, "b": 5.529, "c": 6.039, "alpha": 110.47, "beta": 93.13, "gamma": 89.45}, "sites": [["In", "1a", 0, 0, 0], ["Cr", "1a", 0.572, 0.3093, 0.7004], ["Sb", "1a", 0.4927, 0.6747, 0.3376], ["F", "1a", 0.3752, 0.3063, 0.2938], ["F", "1a", 0.3557, 0.5721, 0.9405], ["F", "1a", 0.3783, 0.04, 0.7728], ["F", "1a", 0.7405, 0.5886, 0.6018], ["F", "1a", 0.795, 0.0264, 0.4836], ["F", "1a", 0.8381, 0.5346, 0.1654]], "relaxed_in": "r²SCAN+U+rVV10 (U = 1 eV on Cr)", "starting_structure": "a calculated one from the Alexandria database"}, "values": {"sites": {"In": {"Vzz_1e21_V_per_m2": -7.58, "asymmetry": 0.25, "isotope": "115In", "quadrupole_coupling_size_MHz": 142, "highest_NQR_line_MHz": 23.5}, "Cr": {"Vzz_1e21_V_per_m2": 1.16, "asymmetry": 0.73, "isotope": "53Cr", "quadrupole_coupling_size_MHz": 4.2, "highest_NQR_line_MHz": 2.28}, "Sb": {"Vzz_1e21_V_per_m2": -31.5, "asymmetry": 0.28, "Vzz_axis": "at 29° to its shortest bond (to F)", "isotope": "121Sb", "quadrupole_coupling_size_MHz": 414, "highest_NQR_line_MHz": 122}, "F1": {"Vzz_1e21_V_per_m2": 9.63, "asymmetry": 0.37}, "F2": {"Vzz_1e21_V_per_m2": 6.81, "asymmetry": 0.81}, "F3": {"Vzz_1e21_V_per_m2": 7.1, "asymmetry": 0.3}, "F4": {"Vzz_1e21_V_per_m2": 9.47, "asymmetry": 0.71}, "F5": {"Vzz_1e21_V_per_m2": 6.09, "asymmetry": 0.84}, "F6": {"Vzz_1e21_V_per_m2": 12.3, "asymmetry": 0.1}}}, "ground_state": {"method": "r²SCAN+U+rVV10", "program": "dft", "energy_above_hull_meV_per_atom": 259, "magnetic_order": "ferromagnetic", "kind_of_order_is_decided_in_this_method": false}, "notes_on_the_results": {"notes": ["By Löwdin's projections, Sb's p orbital along the axis of Vzz holds 0.64 electrons, and the two across it 0.44 each on average. These counts move charge from anions to cations, so they compare only between sites with like neighbours, and to about 0.03 electron. In our tests such counts followed large changes of a gradient, but not always those of about 10%.", "Where the asymmetry is near 1, Vzz's sign and axis say little.", "The remaining notes are on the crystal's structure and ground state.", "The crystal's relaxation moved far from the starting structure.", "The magnetic order is undecided, since the lowest states are too close to rank with confidence.", "The gap depends on the order: in r²SCAN+U+rVV10 and on the same k-points, another state, with opposed spins and no net moment, has a gap that is 0.28 eV wider.", "The electrons with a U may settle in several states, and this is the lowest that a search found in this cell."]}, "run_times": {"this_property": ["r²SCAN+U+rVV10 single point with electric field gradients (9 atoms, 288 k-points, spin-polarised): 51 s on 16 vCPUs (AMD EPYC).", "r²SCAN+U+rVV10 single point (9 atoms, 288 k-points, spin-polarised): 44 s on 16 vCPUs (AMD EPYC).", "Together these used 25 vCPU-minutes."]}}